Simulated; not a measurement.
{"formula": "MoSb4O12", "space_group": "I4/mmm", "property": "relaxed structure and formation energy", "method": {"name": "r²SCAN+U (U = 2.7 eV on Mo)", "program": "dft", "known_error": "On oxides and halides with a U in our tests, it missed measured formation enthalpies by 0.03 eV per atom and volumes by 1% on average. Its competing phases and elements may have used one too. Put on one zero, their energies agreed within 0.13 meV per atom in nine of ten, but about one magnetic run in fifty ended in another state."}, "notes": ["A learned potential took the relaxation's first steps, and DFT finished it. No distortion of lower symmetry was looked for, except any that an order of spins or orbitals brings, so the crystal may be unstable against one.", "The values with spin–orbit coupling rest on a further run, with no atom moved and the spins started along c. All the others leave it out.", "The hull is built from a list of measured and predicted phases of these elements, in the same method. Most of those were relaxed by a learned potential and then loosely by DFT, which in a few left the potential's cell as it was.", "The energies of the metals with a U, and of O₂, F₂ and Cl₂, each have a shift that is fitted to measured formation enthalpies.", "A label such as O1 counts that element's sites, in the structure's order.", "The formation energy is relative to Mo's fitted energy, rhombohedral Sb and O₂'s fitted energy.", "Our list of phases has no other structure of this formula, so none was compared.", "Its gap is called direct or indirect in the zone of the magnetic cell, which is twice as large as the crystal's primitive cell and folds its bands.", "The gap in r²SCAN+U may be too narrow, but a U on Mo or W can also open a gap in a crystal that is really a metal.", "r²SCAN+U can choose the wrong magnetic order, or give one to a crystal that really has none."], "caution": "Some of these results are doubtful; see the notes after them.", "values": {"formation_energy_eV_per_atom": -1.565, "energy_above_hull_meV_per_atom": 72, "band_gap_eV": 2.27, "gap_is_direct": false, "least_direct_gap_eV": 2.41, "density_g_per_cm3": 6.02, "volume_Å3_per_atom": 12.58, "magnetic_order": "antiferromagnetic", "kind_of_order_is_decided_in_this_method": true, "net_moment_μB_per_formula_unit": 0.0, "formation_energy_with_spin_orbit_eV_per_atom": -1.555, "band_gap_with_spin_orbit_eV": 2.27, "dimensions_of_bonding": 3, "is_polar": false, "nearest_neighbours_Å": {"Sb–O": 1.93, "Mo–O": 2.19}, "neighbours": {"Mo": "8 O at 2.19 Å [MoO₈ cube]", "Sb": "6 O (2 at 1.93 and 4 at 2.00 Å) [SbO₆ octahedron, angles 78 to 102°]", "O1": "2 Sb at 1.93 Å (141° apart)", "O2": "2 Sb at 2.00 Å and 1 Mo at 2.19 Å"}, "shortest_distances_of_other_pairs_Å": {"Mo–Sb": 3.26, "Sb–Sb": 3.64}, "lowest_mixture_of_other_formulas": [{"formula": "Sb2O5", "space_group": "C2/c", "share_of_atoms": 0.412, "formation_energy_eV_per_atom": -1.521}, {"formula": "SbO2", "space_group": "C2/c", "share_of_atoms": 0.353, "formation_energy_eV_per_atom": -1.597, "structure_is_from": "the Materials Project"}, {"formula": "MoO3", "space_group": "P2_1/c", "share_of_atoms": 0.235, "formation_energy_eV_per_atom": -1.901, "structure_is_from": "the Materials Project"}], "energy_above_that_mixture_meV_per_atom": 72}, "structure": {"cell": {"a": 7.67, "c": 7.271}, "sites": [["Mo", "2a", 0, 0, 0], ["Sb", "8f", 0.25, 0.25, 0.25], ["O", "8h", 0.3087, 0.3087, 0], ["O", "16n", 0, 0.232, 0.1749]], "relaxed_in": "r²SCAN+U (U = 2.7 eV on Mo)", "before_relaxation": {"source": "a calculated one from the Alexandria database", "space_group": "I4/mmm", "cell": {"a": 7.78, "c": 7.377}, "sites": [["Mo", "2a", 0, 0, 0], ["Sb", "8f", 0.25, 0.25, 0.25], ["O", "8h", 0.3097, 0.3097, 0], ["O", "16n", 0, 0.2321, 0.1745]]}}, "notes_on_the_results": {"notes": ["Through its 8 O, Mo shares edges with 8 Sb. Through its 6 O, Sb shares edges with 2 Mo, and corners with 6 Sb (Sb–O–Sb 141 to 147°).", "The MoO₃ in the mixture lies 29 meV per atom below a measured form, which is in space group Pnma (COD 9014987).", "Occupations of the d shells' natural orbitals, out of 1 for each spin, with U = 2.7 eV on Mo: Mo, majority 0.98 × 2, 0.34 × 3 and minority 0.29 × 3, 0.12, 0.05.", "The electrons with a U may settle in several states, and this is the lowest that a search found in this cell."]}, "run_times": {"relaxation_and_ground_state": ["The learned potential PET-MAD, first guess at the structure, which DFT may not use (17 atoms): 12 s on 4 vCPUs (Intel Xeon).", "r²SCAN+U single point, 9 runs: from 8 s (17 atoms, 45 k-points, light settings) to 26 s (17 atoms, 192 k-points, spin-polarised) on 4 vCPUs, summing to 2.4 min.", "r²SCAN+U single point, 4 runs (spin-polarised): from 10 s (34 atoms, 32 k-points, light settings) to 26 s (34 atoms, 108 k-points) on 16 vCPUs (AMD EPYC), summing to 63 s.", "r²SCAN+U search for the lowest filling of the orbitals, 2 runs (spin-polarised, light settings): 8 s (17 atoms, 16 k-points) and 23 s (34 atoms, 9 k-points) on 4 vCPUs (AMD EPYC).", "r²SCAN+U relaxation (17 atoms, 45 k-points, spin-polarised, 6 steps): 11 s on 16 vCPUs (AMD EPYC).", "r²SCAN+U single point with band energies, 4 runs (34 atoms, spin-polarised): from 19 s (18 k-points, bands at 12 k-points) to 44 s (108 k-points, bands at 43 k-points) on 16 vCPUs (AMD EPYC), summing to 2.2 min.", "r²SCAN+U+SOC single point with band energies (34 atoms, 18 k-points, bands at 12 k-points): 3.6 min on 16 vCPUs (AMD EPYC).", "Together these used 2.1 vCPU-hours."]}}